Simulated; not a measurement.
{"title": "On fluorinated bixbyite In₂O₃(111), with 3.4 F per nm², HI hands one I to one In atom, and leaves with one of the surface's halogen atoms", "sort": "barrier of a ligand exchange", "process": "A model of a step in thermal atomic layer etching. Materials and reagents are varied systematically, so this pair needn't be a known or workable etch.", "equation": "F* + HI → I* + HF", "notation": "A star marks what is bound to the surface. Each gas is the one written molecule, though some would condense or form dimers, as those of Al and Ga do strongly.", "surface": "fluorinated bixbyite In₂O₃(111), with 3.4 F per nm². The reacting atom is one of the top In atoms, chosen for its bonds to F. It starts with 3 O and 3 F as neighbours, of which no F is terminal. Only paths that hand the ligand to that atom were searched.", "series": [{"series": "On fluorides and fluorinated surfaces, HI hands one I to a metal atom, and leaves with one of the surface's halogen atoms", "what_changes": "the surface", "here": "fluorinated bixbyite In₂O₃(111), with 3.4 F per nm²"}, {"series": "On fluorinated bixbyite In₂O₃(111), with 3.4 F per nm², a reagent hands one I to one In atom, and leaves with one of the surface's halogen atoms", "what_changes": "the reagent", "here": "HI"}, {"series": "On fluorinated bixbyite In₂O₃(111), with 3.4 F per nm², HL hands one L to one In atom, and leaves with one of the surface's halogen atoms", "what_changes": "the ligand L", "here": "I"}], "method": {"slab": "The slab was cut from the bulk crystal, with 3 trilayers, of which the lowest is held. Some of the top layer's O were each exchanged for two F, at places that were sought with the learned potential PET-MAD and ranked in r²SCAN+rVV10. Its back has the same ending, which is held too. For this record DFT relaxed all but the 43 held atoms of the slab's 126 (In₄₈O₆₆F₁₂), in a periodic cell of 14.32 by 14.32 Å at 120° (1.78 nm²) that is 25 Å high.", "dft": "Plane-wave PAW DFT, with a cutoff of 570 eV (around which the plane waves fade out), a 2×2 mesh of k-points shifted from Γ by 0.5 and 0.5 of a step, Gaussian smearing of 0.02 eV and a dipole correction. Each gas is one molecule in a box, at the same cutoff. Structures were converged on r²SCAN+rVV10's own forces, to 0.03 eV/Å unless a doubt says otherwise, by our optimiser, in which a learned potential only chooses the next point. Each energy is then a single point with a search for lower electronic states, magnetic ones included. The values in HSE06-D3(BJ), rev-vdW-DF2, RPBE and ωB97M-V are such single points on r²SCAN+rVV10's structures, and not those methods' own minima or saddles. RPBE has no dispersion term, so can put a state that dispersion binds, as it does a large adsorbed molecule, far too high.", "search": "Paths were searched with the potential PET-MAD (PET-MAD-S 1.6, learned from r²SCAN without spin), with D3(BJ) added. From 12 choices of reacting atoms it relaxed 190 poses with the bonds half made, tried to climb from 9 of them to saddles, and drove the bonds from 20 other starts, and found 9 paths, repeats included. The choices were of these sorts: H goes to a bridging F of the same In atom; H goes to a bridging F that isn't bonded to that In atom. One of the lowest paths was then tried in DFT. Each saddle has a negative curvature in DFT, and was followed down on both sides. A lower path, or another reaction altogether, may exist. Any barrier between the gas and the path's start wasn't searched for in DFT. Where a path's products lie above its saddle, it was ranked mostly by their energy in the potential. The potential also searched for deeper bound states, from about 30 starts in which the ligand had already passed. In r²SCAN+rVV10, none had a rise to the products over 0.1 eV above the path's largest. DFT relaxed the adsorbed complex from a given start, which was adapted from a like gas's structure on this face.", "zero_point_terms": "They are harmonic, from the vibrations of 11 atoms at and around the reacting bonds, with all the others held.", "warnings": "The optimiser's points go through the program's interface for dynamics, which can warn of a trajectory's energy whenever the search jumps to an unrelated structure. A real change of electronic state at a given structure shows against its single point, and is then listed as a doubt."}, "known_errors": ["This sort missed our check against the temperatures at which chlorosilanes begin to exchange Cl for F on fluoride powders, which tests only an order. Over 14 cases, the path's highest point over the free reagent in r²SCAN+rVV10 put 16 of 22 like pairs (73%) in the measured order, where the mark was 75% and chance gives 50%. No other reagent or sort of surface was tested. Si(CH₃)₄, which doesn't react, lay above SiCl₄ on 5 of the 5 fluorides that have both values, where the mark was 5 of 6. No single step's measured barrier was found.", "A search with twice the effort and another seed led DFT to a highest saddle or a product over 0.1 eV lower in 8 of 28 repeated cases (by up to 1.19 eV), and to another sort of outcome in 3. On bare oxides alone, it found a lower one in 4 of 7. A finer k-mesh changed 14 cases' energies by 0.003 eV on average (0.4% of their mean size), and by at most 0.01.", "Molecules and crystals passed our check of the changes between like cases, against measured or tabulated enthalpies, which include the vibrations that these energies lack. r²SCAN+rVV10's mean errors, with their shares of the enthalpies' mean size, were 0.17 eV (5%) for 19 sublimations of halides, 0.10 eV (9%) for 13 gaseous dimers and adducts, 0.31 eV (33%) for 9 gas reactions that each exchange two to four F for Cl (half of it from InF₃ alone) and 0.33 eV (35%) for 4 reactions that form gaseous acetylacetonates. In the first two groups its values mostly lie above the enthalpies. On r²SCAN+rVV10's structures the four shares were 4, 8, 50 and 52% in HSE06-D3(BJ); 11, 10, 39 and 46% in rev-vdW-DF2; 43, 42, 41 and 53% in RPBE; 4, 5, 35 and 24% in ωB97M-V.", "Energies are electronic ones, extrapolated to no smearing, with no zero-point, thermal or entropy terms and no spin–orbit coupling. They hold for this slab and coverage, and the slab's size wasn't varied for this case."], "doubts": ["Some of these results are doubtful; see the notes after them."], "reacting_bonds": {"site_and_mechanism": "H goes to a bridging F of the same In atom", "bonds_to_form": ["I128–In102", "H127–F122"], "bonds_to_break": ["H127–I128"], "bonds_free_to_break_or_stay": ["F122–In102"]}, "outcome": "One saddle was found on the path. The step's largest rise is from the path's end to the products apart.", "values": [{"quantity": "barrier", "definition": "The energy of the saddle less that of the adsorbed complex. The path itself starts 0.45 eV above the latter, and no barrier between those two was calculated.", "eV": {"r²SCAN+rVV10": 0.87, "HSE06-D3(BJ)": 0.88, "rev-vdW-DF2": 0.84, "RPBE": 0.87, "ωB97M-V": 1.01}, "agreement": "The slab's 4 methods with dispersion span 0.17 eV, or 20% of r²SCAN+rVV10's value.", "zero_point_term_to_add_eV": {"r²SCAN+rVV10": -0.04}}, {"quantity": "saddle's energy from the gas", "definition": "The energy of the saddle less that of the reactants apart. It's negative where the saddle lies below the gas's level.", "eV": {"r²SCAN+rVV10": 0.24, "HSE06-D3(BJ)": 0.18, "rev-vdW-DF2": 0.31, "RPBE": 0.83, "ωB97M-V": 0.41}, "agreement": "The slab's 4 methods with dispersion agree on the sign, and span 0.23 eV, or 96% of r²SCAN+rVV10's value. RPBE, without dispersion, has the same sign as r²SCAN+rVV10.", "zero_point_term_to_add_eV": {"r²SCAN+rVV10": 0.0}}, {"quantity": "reverse barrier", "definition": "The energy of the saddle less that of the path's end.", "eV": {"r²SCAN+rVV10": 1.99, "HSE06-D3(BJ)": 2.18, "rev-vdW-DF2": 1.84, "RPBE": 1.67, "ωB97M-V": 2.09}, "agreement": "The slab's 4 methods with dispersion span 0.34 eV, or 17% of r²SCAN+rVV10's value.", "zero_point_term_to_add_eV": {"r²SCAN+rVV10": -0.13}}, {"quantity": "largest rise", "definition": "Each method's own largest rise from one state to a later one, between the reactants and the products, among the states that it calculated. In r²SCAN+rVV10 it's from the path's end to the products apart.", "eV": {"r²SCAN+rVV10": 1.12, "HSE06-D3(BJ)": 1.03, "rev-vdW-DF2": 0.93, "RPBE": 0.87, "ωB97M-V": 1.02}, "agreement": "The slab's 4 methods with dispersion span 0.19 eV, or 17% of r²SCAN+rVV10's value.", "zero_point_term_to_add_eV": {"r²SCAN+rVV10": -0.06}}, {"quantity": "adsorption energy", "definition": "The energy of the adsorbed complex less that of the reactants apart. It's negative where the gas binds, before it reacts. The whole face wasn't searched.", "eV": {"r²SCAN+rVV10": -0.63, "HSE06-D3(BJ)": -0.7, "rev-vdW-DF2": -0.53, "RPBE": -0.05, "ωB97M-V": -0.61}, "agreement": "The slab's 4 methods with dispersion agree on the sign, and span 0.17 eV, or 27% of r²SCAN+rVV10's value. RPBE, without dispersion, has the same sign as r²SCAN+rVV10.", "zero_point_term_to_add_eV": {"r²SCAN+rVV10": 0.04}}, {"quantity": "reaction energy", "definition": "The energy of the products apart less that of the reactants apart. It's negative where the step releases energy. The surface after was relaxed from this path's end, and may not be in its lowest form.", "eV": {"r²SCAN+rVV10": -0.63, "HSE06-D3(BJ)": -0.97, "rev-vdW-DF2": -0.6, "RPBE": -0.32, "ωB97M-V": -0.67}, "agreement": "The slab's 4 methods with dispersion agree on the sign, and span 0.37 eV, or 59% of r²SCAN+rVV10's value. RPBE, without dispersion, has the same sign as r²SCAN+rVV10.", "zero_point_term_to_add_eV": {"r²SCAN+rVV10": 0.07}}, {"quantity": "reaction energy before anything leaves", "definition": "The energy of the path's end less that of the reactants apart.", "eV": {"r²SCAN+rVV10": -1.75, "HSE06-D3(BJ)": -2.0, "rev-vdW-DF2": -1.53, "RPBE": -0.85, "ωB97M-V": -1.69}, "agreement": "The slab's 4 methods with dispersion agree on the sign, and span 0.47 eV, or 27% of r²SCAN+rVV10's value. RPBE, without dispersion, has the same sign as r²SCAN+rVV10.", "zero_point_term_to_add_eV": {"r²SCAN+rVV10": 0.13}}, {"quantity": "desorption energy of what leaves", "definition": "The energy of the products apart less that of the path's end. It includes the surface's relaxation afterwards, and no barrier to it was searched for.", "eV": {"r²SCAN+rVV10": 1.12, "HSE06-D3(BJ)": 1.03, "rev-vdW-DF2": 0.93, "RPBE": 0.52, "ωB97M-V": 1.02}, "agreement": "The slab's 4 methods with dispersion agree on the sign, and span 0.19 eV, or 17% of r²SCAN+rVV10's value. RPBE, without dispersion, has the same sign as r²SCAN+rVV10.", "zero_point_term_to_add_eV": {"r²SCAN+rVV10": -0.06}}], "rate_constants": {"about": "log₁₀ of rates in s⁻¹ over one saddle at one site, by harmonic transition-state theory. Each takes its method's energies, and r²SCAN+rVV10's quantum vibrations of the atoms that the zero-point terms cover, with those under 50 cm⁻¹ raised to that. The spread is that of the methods with dispersion. It isn't the whole error, since tunnelling, other paths, anharmonic motion and the other atoms' entropy are left out. None is given where a barrier is too low for the theory, or from a molecule that the method binds by under 3kT. They haven't been checked against measurements, and aren't rates of growth or etching.", "tables": [{"of": "From the gas over the saddle. It's for a free site and an ideal gas at 1 Torr, and holds while adsorbed molecules mostly desorb again. None is given where they would mostly fill the site.", "rates": [{"celsius": 150, "log10_per_second": {"r²SCAN+rVV10": -0.7, "HSE06-D3(BJ)": 0.0, "rev-vdW-DF2": -1.6, "RPBE": -7.7, "ωB97M-V": -2.7}, "spread_in_decades": 2.7}, {"celsius": 250, "log10_per_second": {"r²SCAN+rVV10": -0.1, "HSE06-D3(BJ)": 0.5, "rev-vdW-DF2": -0.8, "RPBE": -5.8, "ωB97M-V": -1.7}, "spread_in_decades": 2.2}, {"celsius": 350, "log10_per_second": {"r²SCAN+rVV10": 0.3, "HSE06-D3(BJ)": 0.8, "rev-vdW-DF2": -0.3, "RPBE": -4.4, "ωB97M-V": -1.0}, "spread_in_decades": 1.8}]}, {"of": "From the adsorbed complex over the saddle. The molecule can desorb instead, so this doesn't rank gases by how readily they react. Another stretch of the step rises by more than this barrier, so the whole step can be slower.", "rates": [{"celsius": 150, "log10_per_second": {"r²SCAN+rVV10": 2.3, "HSE06-D3(BJ)": 2.2, "rev-vdW-DF2": 2.7, "RPBE": null, "ωB97M-V": 0.6}, "spread_in_decades": 2.1}, {"celsius": 250, "log10_per_second": {"r²SCAN+rVV10": 4.2, "HSE06-D3(BJ)": 4.1, "rev-vdW-DF2": 4.5, "RPBE": null, "ωB97M-V": 2.8}, "spread_in_decades": 1.7}, {"celsius": 350, "log10_per_second": {"r²SCAN+rVV10": 5.5, "HSE06-D3(BJ)": 5.4, "rev-vdW-DF2": 5.7, "RPBE": null, "ωB97M-V": 4.3}, "spread_in_decades": 1.4}]}, {"of": "Backwards from the path's end over the saddle. The molecule can desorb instead, so this doesn't rank gases by how readily they react.", "rates": [{"celsius": 150, "log10_per_second": {"r²SCAN+rVV10": -9.4, "HSE06-D3(BJ)": -11.6, "rev-vdW-DF2": -7.6, "RPBE": -5.6, "ωB97M-V": -10.6}, "spread_in_decades": 4.0}, {"celsius": 250, "log10_per_second": {"r²SCAN+rVV10": -5.1, "HSE06-D3(BJ)": -6.9, "rev-vdW-DF2": -3.6, "RPBE": -2.0, "ωB97M-V": -6.0}, "spread_in_decades": 3.3}, {"celsius": 350, "log10_per_second": {"r²SCAN+rVV10": -2.1, "HSE06-D3(BJ)": -3.6, "rev-vdW-DF2": -0.9, "RPBE": 0.5, "ωB97M-V": -2.9}, "spread_in_decades": 2.7}]}]}, "states": {"about": "All of these are r²SCAN+rVV10's, unless a key names another method. An atom's number is its place in the cell, and a bonded neighbour is any atom within about 1.3 times the sum of the covalent radii, which at a saddle can be a mere contact. Energies count from the surface before the step, with any arriving gas far away. An imaginary wavenumber is from DFT's curvature along a direction that the optimiser's model gave, so its size is a lower limit. Stiff vibrations are the harmonic ones above 1300 cm⁻¹, of the atoms around the reacting bonds alone. A slab's gap and edges are those of the whole thin slab at its k-points, surface states and underside included, so they aren't the material's own. Those points omit Γ, so they can overstate even the slab's gap, and serve only to compare states. Where a molecule has no bound empty level, its LUMO is a state of its box. The dipole is the whole cell's, and is positive where its positive end is on top.", "in_order": [{"state": "the surface before the step", "is": "a minimum", "lengths_Å": {"F122–In102": 2.22}, "bonded_neighbours_Å": {"In102": "O85 2.11, O86 2.11, O84 2.11, F122 2.22, F123 2.22, F121 2.22", "F122": "In102 2.22, In111 2.29, In101 2.44"}, "bader_charges_e": {"In102": 2.03, "F122": -0.78}, "gap_eV": {"r²SCAN+rVV10": 1.99, "HSE06-D3(BJ)": 2.96}, "band_edges_from_the_vacuum_eV": {"r²SCAN+rVV10": {"highest_filled": -7.25, "lowest_empty": -5.26}, "HSE06-D3(BJ)": {"highest_filled": -7.94, "lowest_empty": -4.98}}, "dipole_e_Å": 0.04}, {"state": "the arriving gas", "is": "a molecule of HI", "lengths_Å": {"H127–I128": 1.61}, "stiff_vibrations_per_cm": [2320], "bonded_neighbours_Å": {"H127": "I128 1.61", "I128": "H127 1.61"}, "bader_charges_e": {"H127": -0.06, "I128": 0.06}, "homo_lumo_gap_eV": {"r²SCAN+rVV10": 5.61, "HSE06-D3(BJ)": 6.19}}, {"state": "the adsorbed complex", "is": "a minimum off the path, the lowest that was found with the gas whole, which may lie at another site", "energy_eV": -0.63, "lengths_Å": {"H127–I128": 1.63, "I128–In97": 3.13, "I128–F126": 2.94}, "stiff_vibrations_per_cm": [2256], "bonded_neighbours_Å": {"In97": "O94 2.10, O113 2.11, O95 2.21, O72 2.22, O92 2.25, I128 3.13", "F126": "In111 2.25, In104 2.29", "H127": "I128 1.63", "I128": "H127 1.63, In97 3.13"}, "bader_charges_e": {"In97": 1.88, "F126": -0.8, "H127": -0.05, "I128": 0.16, "sum over the atoms from the gas": 0.11}, "gap_eV": {"r²SCAN+rVV10": 2.01, "HSE06-D3(BJ)": 2.97}, "dipole_e_Å": 0.32, "other_bonds_since_the_reactants": "In97–I128 formed"}, {"state": "the path's start", "is": "a minimum", "energy_eV": -0.18, "lengths_Å": {"I128–In102": 4.34, "H127–F122": 2.19, "H127–I128": 1.62, "F122–In102": 2.23}}, {"state": "the saddle", "is": "a saddle", "energy_eV": 0.24, "lengths_Å": {"I128–In102": 3.25, "H127–F122": 1.33, "H127–I128": 1.74, "F122–In102": 2.91}, "angles_deg": {"H127–I128–In102": 65, "F122–In102–I128": 58, "I128–H127–F122": 158, "In102–F122–H127": 79}, "imaginary_wavenumber_per_cm": 150, "stiff_vibrations_per_cm": [1306], "bonded_neighbours_Å": {"In102": "O84 2.09, O85 2.11, O86 2.12, F121 2.26, F123 2.26, I128 3.25", "F122": "In111 2.26, In101 2.33", "H127": "I128 1.74", "I128": "H127 1.74, In102 3.25"}, "bader_charges_e": {"In102": 1.92, "F122": -0.76, "H127": 0.3, "I128": -0.21}, "gap_eV": {"r²SCAN+rVV10": 1.92, "HSE06-D3(BJ)": 2.64}, "dipole_e_Å": 0.05}, {"state": "the path's end", "is": "a minimum", "energy_eV": -1.75, "lengths_Å": {"I128–In102": 2.96, "H127–F122": 1.06, "H127–I128": 3.85, "F122–In102": 6.33}, "stiff_vibrations_per_cm": [1904], "bonded_neighbours_Å": {"In102": "O84 2.09, O85 2.11, O86 2.12, F123 2.24, F121 2.25, I128 2.96", "F122": "H127 1.06, In97 2.21", "H127": "F122 1.06, F126 1.25", "I128": "In111 2.91, In102 2.96, In101 3.17"}, "bader_charges_e": {"In102": 1.91, "F122": -0.77, "H127": 0.74, "I128": -0.41}, "gap_eV": {"r²SCAN+rVV10": 2.04, "HSE06-D3(BJ)": 3.0}, "dipole_e_Å": 0.09, "other_bonds_since_the_reactants": "In97–F122, In101–I128, In111–I128 and F126–H127 formed, and In101–F122 and In111–F122 parted"}, {"state": "the surface after the step", "is": "a minimum", "lengths_Å": {"I128–In102": 2.95}, "bonded_neighbours_Å": {"In102": "O84 2.09, O86 2.11, O85 2.12, F121 2.25, F123 2.25, I128 2.95", "I128": "In111 2.92, In102 2.95, In101 3.14"}, "bader_charges_e": {"In102": 1.9, "I128": -0.41}, "gap_eV": {"r²SCAN+rVV10": 2.03, "HSE06-D3(BJ)": 2.99}, "band_edges_from_the_vacuum_eV": {"r²SCAN+rVV10": {"highest_filled": -7.16, "lowest_empty": -5.12}, "HSE06-D3(BJ)": {"highest_filled": -7.84, "lowest_empty": -4.85}}, "dipole_e_Å": 0.14, "other_bonds_since_the_reactants": "In101–I128 and In111–I128 formed"}, {"state": "the leaving gas", "is": "a molecule of HF", "lengths_Å": {"H127–F122": 0.92}, "stiff_vibrations_per_cm": [4093], "bonded_neighbours_Å": {"F122": "H127 0.92", "H127": "F122 0.92"}, "bader_charges_e": {"F122": -0.72, "H127": 0.72}, "homo_lumo_gap_eV": {"r²SCAN+rVV10": 9.74, "HSE06-D3(BJ)": 10.74}}]}, "structures": {"about": "Positions in Å of the reacting groups and the atoms that hold them, with the vacuum along +z. The minima and saddles are r²SCAN+rVV10's. The slab is periodic in its plane, so two bonded atoms may be printed a cell apart.", "the path's start": "O84 15.99 0.97 12.30; O85 14.32 -1.92 12.30; O86 12.65 0.95 12.30; In97 9.27 -3.32 12.97; In101 12.52 -3.02 13.09; In102 14.32 0.00 13.16; In111 10.84 0.18 13.44; F121 14.36 1.90 14.31; F122 12.66 -0.90 14.34; F123 15.93 -1.00 14.31; F126 9.12 -0.49 14.64; H127 13.38 -0.82 16.41; I128 14.36 -0.14 17.50", "the saddle": "O84 15.99 1.00 12.32; O85 14.28 -1.85 12.42; O86 12.69 0.89 12.43; In97 9.26 -3.31 12.95; In101 12.50 -3.03 13.10; In102 14.41 0.06 13.32; In111 10.78 0.17 13.43; F121 14.39 2.09 14.31; F122 12.13 -1.25 14.56; F123 16.17 -1.01 14.27; F126 9.06 -0.48 14.63; H127 12.84 -0.91 15.63; I128 14.13 -0.20 16.55", "the path's end": "O84 15.99 0.98 12.29; O85 14.31 -1.91 12.34; O86 12.69 0.95 12.32; In97 9.25 -3.33 13.05; In101 12.53 -3.08 13.09; In102 14.38 0.02 13.20; In111 10.87 0.24 13.39; F121 14.42 1.96 14.33; F122 8.99 -2.67 15.15; F123 16.04 -0.98 14.32; F126 8.77 -0.41 14.85; H127 8.86 -1.63 15.09; I128 12.63 -0.90 15.40"}, "notes_on_the_results": {"doubts": ["The path's start lies 0.45 eV above the adsorbed complex. No path up to it was converged, so a higher saddle may lie there.", "In the adsorbed complex, from which the barrier counts, the gas is bonded to In97 and not to the reacting site. It binds there by 0.63 eV in r²SCAN+rVV10, so much of that value may be its release, and not the reaction's own barrier."]}, "run_times": ["search for a molecule's low forms with the learned potential OrbMol-v2, 2 runs (2 atoms): 9 to 16 s each on 8 vCPUs (AMD EPYC).", "search for the step's paths with the learned potential PET-MAD and D3(BJ) (128 atoms): 2,515 s on 16 vCPUs (Intel Xeon).", "r²SCAN+rVV10 relaxation, with the learned potential PET-MAD choosing the steps, 11 runs (126 to 128 atoms): 103 to 454 s each on 16 vCPUs (AMD EPYC, AMD EPYC 9755, Intel Xeon, Intel Xeon Platinum 8488C).", "r²SCAN+rVV10 single point, with a search for lower electronic states, 14 runs (126 to 128 atoms): 194 to 491 s each on 16 vCPUs (AMD EPYC, AMD EPYC 9755, Intel Xeon).", "r²SCAN+rVV10 relaxation of a molecule in the DFT code, with the learned potential PET-MAD choosing the steps, 3 runs (2 atoms): 13 to 21 s each on 8 vCPUs (AMD EPYC).", "r²SCAN+rVV10 single point of a molecule in the DFT code, with a search for lower electronic states, 5 runs (2 atoms): 14 to 56 s each on 8 vCPUs (AMD EPYC).", "r²SCAN+rVV10 search for saddles and their ends in the DFT code, with the learned potential PET-MAD choosing the steps (128 atoms): 1,323 s on 16 vCPUs (AMD EPYC).", "rev-vdW-DF2 single point of a molecule in the DFT code, with a search for lower electronic states, 4 runs (2 atoms): 14 to 21 s each on 8 vCPUs (AMD EPYC).", "RPBE single point of a molecule in the DFT code, with a search for lower electronic states, 4 runs (2 atoms): 8 to 11 s each on 8 vCPUs (AMD EPYC).", "HSE06-D3(BJ) single point of a molecule in the DFT code, with a search for lower electronic states, 4 runs (2 atoms): 13 to 23 s each on 8 vCPUs (AMD EPYC, Intel Xeon).", "ωB97M-V single point of a molecule in the DFT code, with a search for lower electronic states, 4 runs (2 atoms): 36 to 90 s each on 8 vCPUs (AMD EPYC).", "rev-vdW-DF2 single point, with a search for lower electronic states, 4 runs (126 to 128 atoms): 131 to 350 s each on 16 vCPUs (AMD EPYC, AMD EPYC 9755, Intel Xeon).", "RPBE single point, with a search for lower electronic states, 4 runs (126 to 128 atoms): 143 to 305 s each on 16 vCPUs (AMD EPYC, AMD EPYC 9755).", "HSE06-D3(BJ) single point, with a search for lower electronic states, 3 runs (126 atoms): 31 to 32 s each on one H200.", "ωB97M-V single point, with a search for lower electronic states, 3 runs (126 atoms): 95 to 110 s each on one H200.", "rev-vdW-DF2 single points on 4 structures in the DFT code, with a search for lower electronic states (128 atoms): 951 s on 16 vCPUs (AMD EPYC).", "RPBE single points on 4 structures in the DFT code, with a search for lower electronic states (128 atoms): 531 s on 16 vCPUs (AMD EPYC).", "HSE06-D3(BJ) single points on 4 structures in the DFT code, with a search for lower electronic states (128 atoms): 128 s on one H200.", "ωB97M-V single points on 4 structures in the DFT code, with a search for lower electronic states (128 atoms): 415 s on one H200.", "r²SCAN+rVV10 force constants by finite differences in the DFT code, 6 runs (126 to 128 atoms): 1,291 to 3,672 s each on 16 vCPUs (AMD EPYC, AMD EPYC 9755, Intel Xeon).", "r²SCAN+rVV10 force constants by finite differences in the DFT code, 2 runs (2 atoms): 35 to 41 s each on 8 vCPUs (AMD EPYC).", "search for bound states with the learned potential PET-MAD and D3(BJ) (128 atoms): 333 s on 16 vCPUs (AMD EPYC).", "HSE06-D3(BJ) single point, with a search for lower electronic states (128 atoms): 37 s on one H100.", "ωB97M-V single point, with a search for lower electronic states (128 atoms): 114 s on one H100.", "search for low forms with the learned potential PET-MAD and D3(BJ) (126 atoms): 960 s on 16 vCPUs (AMD EPYC).", "r²SCAN+rVV10 relaxation of a molecule in the DFT code, with the learned potential OrbMol-v2 choosing the steps, 2 runs (2 atoms): 12 s each on 16 vCPUs (AMD EPYC)."]}